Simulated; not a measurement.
{"material": "amorphous SiO₂/largely crystalline HfO₂ with an oxide layer of 75% Pr and 25% Ba", "family": "dipole layers between amorphous silica and largely crystalline hafnia", "design": {"dopant": "Ba", "codopant": "Pr", "share": 75}, "added_cations_1e14_per_cm2": {"Ba": 1.81, "Pr": 5.44}, "method": "Learned potentials made this structure. NEP89 quenched the two films, and PET-MAD relaxed them, and then, with every mass set to 25 u, melted the middle of the stack at 5000 K, held it at 3200 K for 4.5 ps, cooled it to 1400 K in 9 ps and then to 100 K, and relaxed it. r²SCAN in our DFT code at 500 eV (PAW, Γ point, dipole correction) then relaxed it for up to 12 steps, towards 0.12 eV/Å. Atoms tagged 0 stayed where the potentials put them, and those tagged 2 moved as one body. The undoped stacks' and crystalline oxides' values were calculated beforehand in our DFT code, with the same PAW files. A threshold shift is the vacuum step of a blank, which is the same stack with a layer of HfO₂, less this stack's. The learned potential is poor for open 4f shells, so it melted La in place of Pr, and only the DFT relaxation tells the two apart. There Pr is trivalent, with its 4f electrons held in the core, so their levels are left out of the gap.", "check_against_measurements": "This method missed its check: for six elements, differences between mean shifts were 0.32 V off, where 0.25 was allowed and predicting no change gives 0.44. That supports a large change's direction, and not its size. The other quantities are unchecked. No measured shift was compared for Ba. No measured shift was compared for Pr.", "limits": "There is no silicon channel, gate metal or fixed charge, and the layer was put at the interface by hand. The potentials have no explicit long-range electrostatics. PET-MAD's energies favour large dipoles more than r²SCAN's do, so it probably exaggerates differences between layers. The slab's free faces can set its gap. The melt's height is fixed by an assumed volume for each oxide, which the added thickness mostly repeats.", "note": "This is one small glass. Its step scatters from glass to glass by 0.6 to 1.2 V, depending on the layer, so only the mean of many is a prediction. A state's shares are as our DFT code divides it among the atoms, and another division would give other shares.", "caution": "Some of these results are doubtful; see the notes after them.", "zero_of_the_shifts": "The blank only adds HfO₂ to HfO₂, which should shift nothing, yet its vacuum step lies 0.26 ± 0.05 V from that of the stack with no layer, for an unknown cause. So the zero of these shifts is unsure by about that much, and those from the blank were mostly more negative than the measured ones.", "threshold_shift_of_all_cells_V": {"mean": -0.905, "standard_error": 0.081, "cells": 128, "mean_from_the_stack_with_no_layer": -0.641}, "r2SCAN": {"vacuum_step_hafnia_less_silica_eV": 0.401, "slab_gap_eV": 3.753, "highest_filled_state_shares": {"O": 0.95, "Si": 0.0, "Hf": 0.04, "Ba": 0.0, "Pr": 0.0}, "lowest_empty_state_shares": {"O": 0.7, "Si": 0.18, "Hf": 0.03, "Ba": 0.01, "Pr": 0.08}, "threshold_shift_V": -2.23, "largest_force_left_eV_per_angstrom": 0.648, "dopants": {"Ba": {"effective_coordination_number": 5.89, "oxygen_bond_angstrom": 2.693, "share_of_its_oxygens_on_Si": 0.6, "share_of_its_oxygens_on_Hf": 0.47}, "Pr": {"effective_coordination_number": 5.31, "oxygen_bond_angstrom": 2.405, "share_of_its_oxygens_on_Si": 0.42, "share_of_its_oxygens_on_Hf": 0.69}}, "Si_O_Si_bridges": 42, "oxygens_on_one_Si": 12, "O_O_bonds": 0}, "structure_from_the_learned_potentials": {"cell_angstrom": [10.5, 10.5, 30.0], "elements": "O O Si O O Si O O O O Si Si O Si O O Si Si Si O Si O O O Si Si O O O O Si Si O O O O Si O O O O O Si O Si Si O Si O O O O Si O O O O O O O O Si O Si Si Si O O Si O O O O O Hf O O O O O O Hf Hf Hf Hf O Hf Hf O O O O O O O Hf O Hf O O O O O O Hf O Hf Hf O O Hf O Hf O O O O O Hf Hf Hf O O Hf O O O Hf O O O Hf Hf O O Hf O O O O Hf Hf O O O Ba Ba Pr Pr Pr O O O Pr O O O Pr O O O O Pr", "tags": "1001110011011110011100101001010001101000000101000011000101100111111101012112212121111221111122222121122112221122212211111111222211122122121122221111111111111111111", "positions_angstrom": [[3.187, 7.044, 13.002], [4.109, 6.675, 7.606], [1.584, 4.051, 8.129], [9.331, 9.519, 12.495], [7.298, 5.433, 11.283], [2.038, 3.207, 10.822], [2.352, 7.379, 5.853], [8.678, 5.124, 7.746], [3.083, 2.2, 10.122], [8.882, 3.412, 9.827], [1.629, 8.667, 6.573], [8.392, 4.881, 12.481], [9.982, 0.152, 15.008], [1.646, 8.923, 9.739], [5.098, 5.638, 16.975], [1.655, 8.47, 8.2], [7.398, 9.168, 8.662], [4.578, 1.073, 16.42], [9.327, 9.924, 10.932], [4.618, 3.72, 14.053], [3.836, 0.393, 6.431], [2.869, 3.189, 7.661], [4.222, 9.271, 12.102], [0.127, 3.354, 7.965], [3.718, 7.687, 11.674], [7.943, 5.652, 6.382], [7.91, 9.407, 5.562], [0.137, 9.223, 10.269], [6.96, 10.434, 7.742], [2.492, 7.829, 10.595], [5.672, 6.67, 8.026], [6.789, 10.482, 6.121], [5.194, 10.15, 5.881], [2.434, 10.306, 9.978], [4.573, 0.871, 19.478], [5.534, 3.272, 6.787], [9.789, 9.345, 14.092], [0.074, 8.82, 6.085], [6.182, 8.06, 8.721], [6.534, 6.389, 6.694], [7.602, 4.289, 5.51], [2.514, 9.981, 6.179], [3.943, 3.288, 6.432], [5.048, 0.439, 10.284], [9.007, 8.393, 6.288], [5.206, 0.202, 11.886], [3.984, 0.674, 8.036], [2.973, 6.073, 6.6], [8.116, 2.613, 7.413], [3.692, 1.853, 5.677], [0.614, 2.577, 11.221], [1.785, 4.369, 9.729], [9.042, 3.619, 8.261], [3.614, 4.779, 5.778], [7.008, 1.477, 5.477], [4.958, 6.736, 11.074], [8.846, 6.849, 5.735], [2.724, 3.641, 12.232], [8.784, 3.284, 12.298], [8.65, 8.45, 7.886], [5.913, 5.393, 8.994], [3.639, 0.798, 9.576], [6.587, 10.396, 12.502], [9.501, 2.567, 11.059], [4.3, 3.224, 12.579], [5.794, 5.329, 10.666], [0.727, 8.597, 14.048], [5.125, 3.994, 11.344], [7.038, 2.917, 6.247], [7.977, 9.367, 10.171], [1.665, 5.462, 7.351], [4.365, 1.518, 12.534], [0.484, 6.048, 24.517], [6.038, 0.946, 15.724], [2.513, 4.489, 20.503], [8.124, 7.789, 22.508], [5.403, 0.794, 22.703], [7.045, 10.177, 19.111], [8.168, 2.538, 24.462], [3.248, 1.362, 15.482], [0.478, 2.548, 24.522], [7.593, 7.526, 16.224], [2.759, 0.761, 20.331], [9.665, 4.25, 16.644], [5.036, 6.111, 18.958], [0.476, 9.551, 24.523], [6.876, 4.289, 24.09], [5.21, 9.385, 18.91], [1.67, 9.478, 20.023], [1.776, 1.162, 18.61], [6.367, 4.653, 19.414], [4.004, 2.774, 20.914], [8.124, 4.287, 22.504], [8.168, 9.534, 24.468], [5.403, 4.294, 22.7], [1.626, 7.799, 24.094], [0.153, 0.796, 22.706], [4.407, 7.354, 15.881], [2.874, 7.805, 22.507], [9.388, 2.508, 20.843], [4.224, 10.295, 17.349], [8.124, 0.786, 22.51], [5.403, 7.797, 22.702], [6.01, 7.089, 14.798], [5.156, 2.806, 19.299], [0.151, 7.799, 22.707], [4.288, 2.544, 22.989], [6.874, 7.789, 24.093], [9.243, 3.958, 18.697], [9.376, 0.995, 18.609], [1.624, 0.799, 24.097], [8.173, 6.033, 24.463], [9.539, 2.543, 22.991], [3.645, 7.735, 18.604], [5.727, 2.542, 24.517], [2.919, 9.55, 24.467], [4.042, 6.055, 20.835], [5.929, 8.313, 17.087], [8.139, 4.167, 20.337], [2.628, 7.802, 20.433], [0.228, 2.425, 19.074], [3.647, 4.362, 18.84], [8.798, 8.543, 17.443], [8.231, 0.773, 20.317], [2.875, 4.297, 22.504], [2.924, 6.049, 24.458], [2.922, 2.552, 24.466], [9.541, 6.043, 22.991], [4.127, 9.369, 20.802], [1.482, 6.163, 20.192], [9.073, 5.873, 20.823], [9.537, 9.546, 22.994], [6.873, 0.789, 24.094], [9.296, 9.666, 20.896], [5.731, 6.042, 24.514], [4.291, 6.046, 22.985], [1.521, 2.717, 20.572], [0.153, 4.294, 22.706], [0.499, 4.635, 15.229], [6.905, 2.346, 20.173], [1.629, 4.296, 24.092], [4.287, 9.546, 22.992], [5.726, 9.542, 24.52], [2.874, 0.803, 22.51], [4.8, 2.532, 17.257], [1.45, 9.537, 17.353], [7.065, 7.901, 12.593], [8.139, 0.482, 16.586], [2.568, 10.275, 13.899], [8.521, 7.857, 19.808], [6.222, 7.58, 19.592], [7.574, 4.968, 13.842], [8.232, 5.693, 16.612], [2.828, 4.004, 16.35], [3.309, 8.94, 15.298], [0.919, 3.57, 17.578], [2.796, 6.147, 15.649], [1.147, 6.228, 13.738], [9.656, 5.86, 12.438], [9.209, 1.011, 10.798], [8.548, 8.455, 14.683], [8.451, 2.816, 16.138], [6.446, 4.067, 15.509]]}, "structure_after_r2SCAN": {"cell_angstrom": [10.5, 10.5, 30.0], "elements": "O O Si O O Si O O O O Si Si O Si O O Si Si Si O Si O O O Si Si O O O O Si Si O O O O Si O O O O O Si O Si Si O Si O O O O Si O O O O O O O O Si O Si Si Si O O Si O O O O O Hf O O O O O O Hf Hf Hf Hf O Hf Hf O O O O O O O Hf O Hf O O O O O O Hf O Hf Hf O O Hf O Hf O O O O O Hf Hf Hf O O Hf O O O Hf O O O Hf Hf O O Hf O O O O Hf Hf O O O Ba Ba Pr Pr Pr O O O Pr O O O Pr O O O O Pr", "tags": "1001110011011110011100101001010001101000000101000011000101100111111101012112212121111221111122222121122112221122212211111111222211122122121122221111111111111111111", "positions_angstrom": [[3.295, 7.18, 13.181], [4.109, 6.675, 7.606], [1.584, 4.051, 8.129], [9.335, 9.539, 12.47], [7.252, 5.434, 11.21], [1.989, 3.21, 10.808], [2.352, 7.379, 5.853], [8.678, 5.124, 7.746], [2.975, 2.158, 10.105], [8.852, 3.423, 9.816], [1.629, 8.667, 6.573], [8.221, 4.825, 12.483], [10.393, -0.168, 14.928], [1.632, 8.885, 9.759], [4.732, 5.244, 16.543], [1.655, 8.47, 8.2], [7.398, 9.168, 8.662], [4.83, 1.003, 16.182], [9.329, 9.931, 10.913], [4.472, 3.704, 14.072], [3.836, 0.393, 6.431], [2.869, 3.189, 7.661], [4.131, 9.338, 12.126], [0.127, 3.354, 7.965], [3.714, 7.735, 11.751], [7.943, 5.652, 6.382], [7.91, 9.407, 5.562], [0.119, 9.21, 10.235], [6.96, 10.434, 7.742], [2.417, 7.8, 10.716], [5.672, 6.67, 8.026], [6.789, 10.482, 6.121], [5.194, 10.15, 5.881], [2.445, 10.248, 9.95], [4.072, 0.75, 19.111], [5.534, 3.272, 6.787], [9.852, 9.098, 14.0], [0.074, 8.82, 6.085], [6.182, 8.06, 8.721], [6.534, 6.389, 6.694], [7.602, 4.289, 5.51], [2.514, 9.981, 6.179], [3.943, 3.288, 6.432], [5.027, 0.441, 10.291], [9.007, 8.393, 6.288], [5.146, 0.25, 11.911], [3.984, 0.674, 8.036], [2.973, 6.073, 6.6], [8.116, 2.613, 7.413], [3.692, 1.853, 5.677], [0.542, 2.686, 11.256], [1.783, 4.387, 9.718], [9.042, 3.619, 8.261], [3.614, 4.779, 5.778], [7.008, 1.477, 5.477], [4.892, 6.762, 11.073], [8.846, 6.849, 5.735], [2.672, 3.723, 12.192], [8.636, 3.223, 12.288], [8.65, 8.45, 7.886], [5.913, 5.393, 8.994], [3.622, 0.777, 9.583], [6.515, 10.406, 12.532], [9.435, 2.579, 11.065], [4.245, 3.252, 12.577], [5.738, 5.346, 10.663], [0.626, 8.137, 13.791], [5.051, 4.028, 11.333], [7.038, 2.917, 6.247], [7.97, 9.391, 10.158], [1.665, 5.462, 7.351], [4.322, 1.587, 12.468], [0.223, 5.949, 24.375], [6.22, 1.26, 15.339], [2.312, 4.345, 20.331], [7.863, 7.69, 22.366], [5.142, 0.695, 22.562], [6.699, 9.932, 19.422], [7.907, 2.439, 24.321], [3.404, 1.133, 15.375], [0.217, 2.449, 24.38], [7.357, 7.372, 16.113], [2.401, 0.601, 20.177], [9.649, 4.154, 16.458], [4.803, 6.015, 18.598], [0.216, 9.452, 24.382], [6.615, 4.19, 23.948], [4.934, 9.226, 18.866], [1.39, 9.282, 20.0], [1.33, 0.849, 18.434], [6.142, 4.572, 19.126], [3.798, 2.653, 20.774], [7.863, 4.188, 22.363], [7.907, 9.436, 24.327], [5.142, 4.195, 22.558], [1.365, 7.7, 23.952], [-0.108, 0.697, 22.564], [4.146, 7.024, 15.483], [2.613, 7.706, 22.366], [9.163, 2.426, 20.673], [5.051, 10.103, 16.975], [7.863, 0.687, 22.368], [5.142, 7.698, 22.56], [5.924, 7.381, 14.602], [4.929, 2.667, 19.169], [-0.11, 7.7, 22.566], [4.027, 2.446, 22.847], [6.613, 7.691, 23.951], [9.006, 3.837, 18.486], [8.998, 0.885, 18.4], [1.363, 0.7, 23.956], [7.912, 5.934, 24.321], [9.278, 2.444, 22.85], [3.345, 7.668, 18.517], [5.466, 2.443, 24.375], [2.658, 9.451, 24.326], [3.766, 5.911, 20.68], [5.59, 7.454, 17.116], [7.905, 4.075, 20.13], [2.39, 7.592, 20.336], [-0.046, 2.279, 18.897], [3.454, 4.212, 18.637], [8.335, 8.526, 17.396], [7.996, 0.665, 20.219], [2.614, 4.198, 22.362], [2.663, 5.95, 24.316], [2.661, 2.453, 24.324], [9.28, 5.944, 22.849], [3.842, 9.332, 20.691], [1.241, 5.985, 19.971], [8.787, 5.778, 20.651], [9.276, 9.447, 22.853], [6.612, 0.69, 23.953], [9.107, 9.587, 20.762], [5.47, 5.944, 24.372], [4.03, 5.947, 22.844], [1.311, 2.559, 20.344], [-0.108, 4.195, 22.564], [0.42, 4.267, 14.953], [6.659, 2.252, 20.007], [1.368, 4.198, 23.95], [4.026, 9.447, 22.851], [5.465, 9.443, 24.379], [2.613, 0.704, 22.369], [4.849, 2.409, 17.094], [0.932, 9.068, 17.476], [7.106, 7.904, 12.501], [8.212, 0.385, 16.238], [2.433, 9.932, 14.12], [8.055, 7.803, 19.824], [5.82, 7.438, 19.598], [7.243, 4.906, 13.717], [8.184, 5.599, 16.322], [2.785, 3.729, 16.216], [2.969, 8.648, 15.724], [0.827, 3.516, 17.516], [2.514, 5.848, 15.358], [1.155, 5.815, 13.493], [9.49, 5.794, 12.481], [9.243, 1.016, 10.749], [8.492, 8.52, 14.683], [8.555, 2.67, 15.925], [6.418, 3.766, 15.492]]}, "notes_on_the_results": {"known_limit": "Where our DFT code holds a lanthanide's 4f shell in the core, it uses pslibrary's PAW files with an added f projector. That projector was set by agreement with VASP, so a repeat in VASP isn't wholly independent. "}, "run_times": ["melt and quench of 2 cells with the learned potential PET-MAD, 64 runs (163 atoms): 4,009 to 5,451 s each on 4 vCPUs (AMD EPYC).", "r²SCAN relaxation in our DFT code, 128 runs (163 atoms): 138 to 1,197 s each on 16 vCPUs (AMD EPYC, Intel Xeon).", "HSE06 single point in our DFT code, 4 runs (163 atoms): 580 to 788 s each on 16 vCPUs (AMD EPYC)."]}